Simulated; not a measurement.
{"title": "A matched pair for the selective deposition of HfO₂: HfCl₄, with OctSH as the inhibitor, on Cu(111) and on SiO₂", "precursor": "HfCl₄ [hafnium tetrachloride]", "inhibitor": "OctSH [1-octanethiol]", "co-reactant": "H₂O [water]", "series": ["Selective deposition: HfCl₄ [hafnium tetrachloride], after each inhibitor, on two surfaces. The first is bare Cu(111), and the second is amorphous SiO₂ with 4.1 OH per nm²"], "method": "Plane-wave PAW DFT, on periodic slabs. Learned potentials quenched any glass and proposed the poses and paths, and r²SCAN+rVV10 refined the lowest, so it gives the structures, bond lengths and charges. The other functionals' energies are single points on those structures, with hybrids only where the slab has a gap. A lower pose or path may exist, and only a few sorts of first reaction were searched. On a layer those were up to three sorts at what is left of the surface, and one attack on the inhibitor.", "known_errors": "Such calculations failed our test of whether they predict a measured selectivity. A kinetic rule, which we fixed beforehand, turned their energies into a call of growth on one surface, on the other, or with no selectivity. It was right for 22 of 50 published cases (44%), where always saying “no selectivity” is right for 25. Of the 25 selective cases it got 6 and had 3 backwards, and it called 9 of the other 25 selective. Where all the functionals agreed it was right for 19 of 38. On 24 further cases it got 11, as does that same guess. This tests the slabs, the energies and that rule together, and says nothing of any one energy's accuracy. The simpler comparisons of rates that are given here weren't tested themselves, and neither they nor the methods' agreement should be read as a forecast of whether or where a film grows. Each surface is one small, ideal patch, which is taken to stay as it is. A rate is that of the most reactive site that was found, however scarce, so a face with few such sites can seem as reactive as one with many. Steps, grain boundaries, dirt, later reactions, the precursor's decomposition in the gas and the growth of nuclei are left out, so a ratio of first steps' rates isn't a film's selectivity. This method's transition states missed our check against measurements: r²SCAN+rVV10 put 18 of 19, mostly of small molecules on silicon and metals, lower against the gas than experiments do, and was off by 0.38 eV on average (76% of their mean size, or 3.7 decades in a rate at 250 °C), and rev-vdW-DF2 by 0.30 eV (59%). A second check judged r²SCAN+rVV10's mean errors by pass marks that we fixed beforehand. Its measurements are mostly of small molecules, and its desorptions mostly of weakly bound ones, near 200 K. The 55 free-energy barriers to desorption from metals were 22% off, mostly too high, which passes, but is no better than guessing one value for all (rev-vdW-DF2 was 30% off, mostly too low, and misses). Without Au and Ag r²SCAN+rVV10's error is 32%, which would miss. The 31 on bare oxides and graphite were 18% off, which passes (rev-vdW-DF2 was 29% off, and misses). The 20 prefactors of desorption were 1.5 decades off, mostly too high, which only just passes, but is no better than guessing one value for all. The 16 free-energy barriers to a first reaction on metals were 26% off, mostly too low, which misses (rev-vdW-DF2 was 26% off, mostly too low, and misses). The 14 free-energy barriers to a layer's decomposition on metals were 51% off, mostly too high, which misses, and is no better than guessing one value for all (rev-vdW-DF2 was 50% off, and misses). The worst was four times too high, in a perfect layer that left its fragments no free site, and 3 more layers gave no value. The 10 chances that a precursor reacts at a collision were 4.2 decades off, too high in 8, which misses, and is no better than guessing one value for all (rev-vdW-DF2 was 4.0 decades off, too high in 8, and misses). About half of those references are our estimates from the dose that saturates a face, whereas the calculation is for its best site. The 12 chances that H₂ or CH₄ reacts at a collision with a metal were 1.6 decades off, too high in 12, which passes (rev-vdW-DF2 was 1.0 decades off, too high in 10, and passes). The 43 full layers' densities were 27% off, which misses. On metals the outcome was right for 42 of 43 molecules that react on heating, and 18 of 27 that leave whole, which misses. Another 5 of its slowest cases hadn't ended. No rate was checked for a precursor of Mo, Ru or Hf, on a native oxide, or for any precursor on a layer. The SiO₂ slab isn't in its lowest form. The values here count from the slab as it was prepared, unless they say otherwise.", "definitions": "Energies are electronic ones, in eV, with no zero-point term. A binding energy, a top and a reaction energy count from the surface and the molecule apart, and are negative where they lie lower. A reaction's top is its highest saddle, or what stands in for one, and its products may lie higher still. Its barrier is that top above the whole molecule's bound state, as it's given. No barrier was searched between that state and the gas or a path's start, so the desorption barrier is taken as the binding's size. A reaction's values are those of the site where its path was followed, and its product may lie lower at another. A table of the fastest reaction's rates takes each method's own fastest at each temperature. But on a layer each reaction's way in from the gas was followed too, and gives the top where it's the harder step. A layer's loss counts from the intact layer, with any co-reactant apart. It's that of one of the better-held molecules, so a weaker one may go sooner, and the last ones later. A method that has no value for it is given r²SCAN+rVV10's in the fates. Those and the uptakes are a freshly dosed layer's, before any co-reactant. A star marks what is bound to the surface, and ·H a molecule or ligand that has taken up a hydrogen.", "rates": {"about": "Rates are by transition-state theory, from each named method's energies on r²SCAN+rVV10's structures, with a value for each temperature. The spread is the range of the methods' logarithms. rev-vdW-DF2 and optB88-vdW are close kin, so their agreement shows little. Gases are ideal, with their translation, rigid rotation, symmetry number and spin. Calculated vibrations are r²SCAN+rVV10's harmonic ones, of the whole molecule and of the surface's light atoms that it engages. A small imaginary one counts as real, and any under 50 cm⁻¹ is raised to that. Vibrations from the clean face are r²SCAN+rVV10's harmonic ones for the same sort of state without the inhibitor, so they leave out any entropy that crowding takes. Estimated vibrations come from a rule of ours, which turns a gas's rigid motions into soft vibrations and is fitted to calculated ones, so their prefactors are only typical ones. On 919 calculated states, most of them outside that fit, it misses the free energy's thermal part by 12% on average (about 13-fold in a rate at 280 °C), and by far more with bulky ligands, so it's shifted to match a like calculated state where there is one. Every site is taken to cover 0.2 nm², to match the calculated one, to ignore its neighbours and to trap each molecule that strikes it while it's empty. Desorption follows from that by detailed balance. “At once” marks a constant over kT/h, about 10¹³ s⁻¹, where this theory fails and no spread is given. A reaction's rate is how fast an unreacted site is converted for good, if that were its only reaction. A product can fall back until its by-product leaves, or until a further step uses it up, which is assumed to take a second. Only the time that a site spends unreacted is counted, so a rate can exceed that step's. A layer's group that leaves as a molecule counts as lost only once it's in the gas. An H atom that splits off an arriving molecule on a metal is assumed not to return. The rate includes the wait for a molecule, so it can't exceed the collisions, and methods that all reach that limit may still differ on the barrier. Tunnelling, other conformers and a weakly bound molecule's free gliding are left out, so the spread isn't the whole error. These are single steps on an ideal face, and not rates of growth.", "celsius": [150, 250, 350], "pressures_Pa": {"precursor": 10, "inhibitor": 100, "co-reactant": 100}}, "surfaces": {"Cu(111)": {"is": "bare Cu(111)", "work_function_eV": {"r²SCAN+rVV10": 4.93}}, "SiO₂": {"is": "amorphous SiO₂ with 4.1 OH per nm²", "note": "This is one patch of 1.5 nm² of one glass, whose sites differ from each other and from other patches'. It has strained small rings, and hollows about 5 Å deep.", "slab's_band_edges_from_the_vacuum_eV": {"r²SCAN+rVV10": {"highest_filled": -8.15, "lowest_empty": -1.93}, "HSE06-D3(BJ)": {"highest_filled": -9.09, "lowest_empty": -1.75}}}}, "precursor_on_the_clean_surfaces": {"Cu(111)": {"cell": "0.88 nm², 64 atoms before the gas, 4×4 k-points and 510 eV", "whole_molecule": {"held_by": "4 bonds between its Hf and the face's Cu and 3 bonds between its Cl and the face's Cu", "shortest_distances_Å": {"its Hf to the face's Cu": 2.51, "its Cl to the face's Cu": 2.43}, "its_most_stretched_bond": "Hf–Cl, by 8%", "bader_charge_of_the_bound_molecule_e": -0.3, "binding_energy_eV": {"r²SCAN+rVV10": -1.24, "rev-vdW-DF2": -0.72, "optB88-vdW": -0.78, "spread": "0.52 eV (42%)"}, "vibrations": "calculated", "desorption": {"log10_prefactor_per_second_at_250_C": 16.5, "log10_rate_constant_per_second": {"r²SCAN+rVV10": [3.0, 5.6, 7.4], "rev-vdW-DF2": [9.2, 10.6, 11.6], "optB88-vdW": [8.5, 10.1, 11.1], "spread": [6.2, 5.0, 4.2]}}}, "fastest_reaction_by_r²SCAN+rVV10_at_250_C": {"equation": "HfCl₄ → HfCl₃* + Cl*", "doubts": ["Some of these results are doubtful; see the notes after them."], "sort": "scission of its Hf–Cl bond", "lengths_at_its_top_Å": {"Hf–Cl, parting": 2.95}, "bader_charge_of_the_gas's_atoms_at_its_end_e": -0.21, "reaction_energy_eV": {"r²SCAN+rVV10": -1.19, "rev-vdW-DF2": -0.71, "optB88-vdW": -0.77, "spread": "0.48 eV (40%)"}, "vibrations": "calculated", "log10_prefactor_per_second_at_250_C": 12.8, "notes_on_the_results": {"doubts": ["By r²SCAN+rVV10 at 250 °C its product mostly falls back, so its rate rests on the assumed further step, and would be higher if that is quicker, as when its parts move apart on the metal or one of them desorbs."]}}}, "SiO₂": {"cell": "1.45 nm², 101 atoms before the gas, 1×1 k-points and 540 eV", "whole_molecule": {"held_by": "2 bonds between its Hf and the face's O and 2 hydrogen bonds between its Cl and the face's H", "shortest_distances_Å": {"its Hf to the face's O": 2.32, "its Cl to the face's H": 2.36}, "its_most_stretched_bond": "Hf–Cl, by 6%", "bader_charge_of_the_bound_molecule_e": -0.04, "binding_energy_eV": {"r²SCAN+rVV10": -1.32, "rev-vdW-DF2": -1.03, "optB88-vdW": -1.28, "HSE06-D3(BJ)": -1.36, "ωB97M-V": -1.44, "spread": "0.41 eV (31%)"}, "vibrations": "calculated", "desorption": {"log10_prefactor_per_second_at_250_C": 17.4, "log10_rate_constant_per_second": {"r²SCAN+rVV10": [3.0, 5.7, 7.6], "rev-vdW-DF2": [6.4, 8.5, 9.9], "optB88-vdW": [3.5, 6.2, 8.0], "HSE06-D3(BJ)": [2.5, 5.4, 7.3], "ωB97M-V": [1.6, 4.6, 6.7], "spread": [4.8, 3.9, 3.2]}}}, "fastest_reaction_by_r²SCAN+rVV10_at_250_C": {"equation": "O–H* + HfCl₄ → O–HfCl₃* + HCl", "sort": "exchange of its Cl with the face's O–H", "lengths_at_its_top_Å": {"O–H, parting": 1.39, "H–Cl, forming": 1.43, "Hf–O, forming": 2.1}, "reaction_energy_with_the_by_product_in_the_gas_eV": {"r²SCAN+rVV10": -0.56, "rev-vdW-DF2": -0.43, "optB88-vdW": -0.59, "HSE06-D3(BJ)": -0.66, "ωB97M-V": -0.67, "spread": "0.24 eV (43%)"}, "desorption_barrier_of_the_by_product_eV": {"r²SCAN+rVV10": 0.5, "rev-vdW-DF2": 0.4, "optB88-vdW": 0.49, "HSE06-D3(BJ)": 0.43, "ωB97M-V": 0.49, "spread": "0.10 eV (20%)"}, "vibrations": "calculated", "log10_prefactor_per_second_at_250_C": 12.5}}}, "inhibitor_on_the_clean_surfaces": {"Cu(111)": {"cell": "1.48 nm², 108 atoms before the gas, 3×3 k-points and 510 eV", "whole_molecule": {"held_by": "1 bond between its S and the face's Cu", "shortest_distances_Å": {"its S to the face's Cu": 2.34}, "bader_charge_of_the_bound_molecule_e": 0.02, "binding_energy_eV": {"r²SCAN+rVV10": -1.64, "rev-vdW-DF2": -1.28, "optB88-vdW": -1.46, "spread": "0.36 eV (22%)"}, "vibrations": "calculated", "desorption": {"log10_prefactor_per_second_at_250_C": 19.1, "log10_rate_constant_per_second": {"r²SCAN+rVV10": [-0.1, 3.6, 6.1], "rev-vdW-DF2": [4.2, 7.0, 9.0], "optB88-vdW": [2.0, 5.3, 7.5], "spread": [4.3, 3.4, 2.9]}}}, "fastest_reaction_by_r²SCAN+rVV10_at_250_C": {"equation": "OctSH → C₈H₁₇S* + H*, by S–H scission", "doubts": ["Some of these results are doubtful; see the notes after them."], "sort": "scission of its S–H bond", "lengths_at_its_top_Å": {"S–H, parting": 1.71}, "bader_charge_of_the_gas's_atoms_at_its_end_e": -0.72, "vibrations": "calculated", "log10_prefactor_per_second_at_250_C": 13.4, "notes_on_the_results": {"doubts": ["Its reaction energy is that of a lower form of the product, to which no way was calculated."]}}, "other_reactions": [{"equation": "OctSH → SH* + C₈H₁₇*", "notes_on_the_results": {"doubts": ["At 250 °C its product mostly falls back."]}}]}, "SiO₂": {"cell": "2.90 nm², 202 atoms before the gas, 1×1 k-points and 540 eV", "whole_molecule": {"held_by": "2 hydrogen bonds between its S and the face's H", "shortest_distances_Å": {"its S to the face's H": 2.22}, "bader_charge_of_the_bound_molecule_e": 0.09, "binding_energy_eV": {"r²SCAN+rVV10": -1.04, "rev-vdW-DF2": -1.0, "optB88-vdW": -1.32, "HSE06-D3(BJ)": -1.18, "ωB97M-V": -1.04, "spread": "0.32 eV (31%)"}, "vibrations": "calculated", "desorption": {"log10_prefactor_per_second_at_250_C": 18.4, "log10_rate_constant_per_second": {"r²SCAN+rVV10": [7.4, 9.5, 10.9], "rev-vdW-DF2": [7.9, 9.9, 11.3], "optB88-vdW": [4.0, 6.8, 8.6], "HSE06-D3(BJ)": [5.6, 8.1, 9.7], "ωB97M-V": [7.3, 9.4, 10.9], "spread": [3.9, 3.1, 2.7]}}}, "fastest_reaction_by_r²SCAN+rVV10_at_250_C": {"equation": "OH* + OctSH → C₈H₁₇S* + H₂O", "sort": "condensation of its S–H with the face's O–H group", "lengths_at_its_top_Å": {"S–H, parting": 1.53, "Si–O, parting": 1.91, "H–O, forming": 1.39, "Si–S, forming": 2.27}, "reaction_energy_with_the_by_product_in_the_gas_eV": {"r²SCAN+rVV10": -0.05, "rev-vdW-DF2": -0.09, "optB88-vdW": -0.36, "HSE06-D3(BJ)": -0.28, "ωB97M-V": -0.13, "spread": "0.31 eV"}, "desorption_barrier_of_the_by_product_eV": {"r²SCAN+rVV10": 0.56, "rev-vdW-DF2": 0.54, "optB88-vdW": 0.57, "HSE06-D3(BJ)": 0.55, "ωB97M-V": 0.5, "spread": "0.07 eV (12%)"}, "vibrations": "calculated", "log10_prefactor_per_second_at_250_C": 11.1}, "other_reactions": [{"equation": "OctSH → C₈H₁₇S* + H*, by S–H scission, opening one of the face's Si–O bonds", "doubts": ["Some of these results are doubtful; see the notes after them."], "notes_on_the_results": {"doubts": ["At 250 °C its product mostly falls back.", "A path with a saddle 0.32 eV lower was passed over, for its poorer product or its other stages.", "Its reaction energy is that of a lower form of the product, to which no way was calculated."]}}]}}, "inhibitor_layers": {"Cu(111)": {"form": "a layer of C₈H₁₇S from OctSH, held by S–Cu bonds (OctSH → C₈H₁₇S* + ½ H₂)", "molecules_in_the_cell": 9, "molecules_per_nm2": 6.1, "height_Å": 13.0, "bonds_to_the_face": {"S–Cu": {"for_each_molecule": 3.0, "mean_Å": 2.31}}, "share_of_the_face_hidden_from_above": 0.98, "widest_opening_from_above_Å": 0.4, "widest_opening_with_one_missing_Å": 2.4, "energy_of_adding_the_first_eV": {"r²SCAN+rVV10": -2.06, "rev-vdW-DF2": -1.6, "optB88-vdW": -1.74, "spread": "0.46 eV (22%)"}, "loss_by_heat": {"equation": "C₈H₁₇S* → C₈H₁₇* + S*", "doubts": ["Some of these results are doubtful; see the notes after them."], "reaction_energy_eV": {"r²SCAN+rVV10": 1.44, "rev-vdW-DF2": 1.32, "optB88-vdW": 1.26, "spread": "0.18 eV (12%)"}, "vibrations": "calculated and estimated", "log10_rate_of_crossing_its_top_per_molecule_per_second": {"r²SCAN+rVV10": [-5.2, -1.7, 0.6], "rev-vdW-DF2": [-3.6, -0.5, 1.7], "optB88-vdW": [-3.3, -0.2, 1.9], "spread": [1.9, 1.5, 1.3]}, "notes_on_the_results": {"doubts": ["By r²SCAN+rVV10 at 250 °C its product mostly falls back, so its rate of crossing is an upper limit on its decomposing by this path.", "In C₈H₁₇S* → C₈H₁₇* + S* nothing was followed to the gas. Its products lie where the path ended, which may be far above their lowest places. So the molecule may decompose nearly as fast as it crosses that top."]}}, "loss_by_H₂O": {"equation": "C₈H₁₇S* + H₂O → OctSH + OH*", "doubts": ["Some of these results are doubtful; see the notes after them."], "note": "In r²SCAN+rVV10 its top is crossed far faster than this, and the rate is set by the escape of what leaves.", "reaction_energy_with_the_by_product_adsorbed_eV": {"r²SCAN+rVV10": 0.85, "rev-vdW-DF2": 0.89, "optB88-vdW": 0.77, "spread": "0.12 eV (14%)"}, "reaction_energy_with_the_by_product_in_the_gas_eV": {"r²SCAN+rVV10": 2.44, "rev-vdW-DF2": 2.27, "optB88-vdW": 2.65, "spread": "0.38 eV (16%)"}, "the_same_with_the_product_settled_to_a_lower_form_which_the_rates_do_not_use_eV": {"r²SCAN+rVV10": 2.23, "rev-vdW-DF2": 2.07, "optB88-vdW": 2.46, "spread": "0.39 eV (17%)"}, "vibrations": "calculated", "notes_on_the_results": {"doubts": ["Another proposed path, which might be lower, came to nothing in DFT.", "This is of H₂O's binding. No bound state of the whole molecule was found."]}}}, "SiO₂": {"no_layer": "No layer was built, since by r²SCAN+rVV10 the whole molecule leaves within a second even at 100 °C, and no reaction that was found would leave a lasting product within an hour at 1 kPa and up to 400 °C."}}, "precursor_on_a_full_layer": {"Cu(111)": {"note": "These take the layer as given, though r²SCAN+rVV10 doesn't show it to stay at 350 °C.", "cell": "1.48 nm², with 342 atoms in the slab and its layer, 2×2 k-points and a cutoff of 510 eV", "whole_molecule": {"held_by": "no bond or hydrogen bond, going by distances", "shortest_distances_Å": {"its Hf to an inhibitor's H": 2.89}, "height_of_its_Hf_above_the_undisturbed_layer's_highest_heavy_atom_Å": 3.7, "bader_charge_of_the_bound_molecule_e": -0.01, "binding_energy_eV": {"r²SCAN+rVV10": -0.29, "rev-vdW-DF2": -0.29, "optB88-vdW": -0.45, "spread": "0.16 eV (55%)"}, "vibrations": "estimated", "desorption": {"log10_rate_constant_per_second": {"r²SCAN+rVV10": ["at once", "at once", "at once"], "rev-vdW-DF2": ["at once", "at once", "at once"], "optB88-vdW": [12.4, "at once", "at once"]}}}}}, "precursor_on_a_layer_with_one_molecule_missing": {"Cu(111)": {"note": "These take the layer as given, though r²SCAN+rVV10 doesn't show it to stay at 350 °C.", "cell": "1.48 nm², with 316 atoms in the slab and its layer, 2×2 k-points and a cutoff of 510 eV", "not_searched": ["The products of scission of its Hf–Cl bond didn't keep their bonds as DFT relaxed them."], "whole_molecule": {"held_by": "no bond or hydrogen bond, going by distances", "shortest_distances_Å": {"its Cl to an inhibitor's H": 2.9}, "height_of_its_Hf_above_the_undisturbed_layer's_highest_heavy_atom_Å": 1.6, "bader_charge_of_the_bound_molecule_e": 0.01, "binding_energy_eV": {"r²SCAN+rVV10": -0.47, "rev-vdW-DF2": -0.51, "optB88-vdW": -0.77, "spread": "0.30 eV (64%)"}, "vibrations": "estimated", "desorption": {"log10_prefactor_per_second_at_250_C": 16.5, "log10_rate_constant_per_second": {"r²SCAN+rVV10": [12.1, 13.0, "at once"], "rev-vdW-DF2": [11.8, 12.7, "at once"], "optB88-vdW": [8.7, 10.2, 11.2], "spread": [3.4, 2.8, null]}}}}}, "comparison": {"about": "These are calculated steps on ideal slabs, and no forecast of whether or where a film grows, even where the methods agree. A rule that we built on such steps called 22 of 50 published cases of selective deposition rightly (44%), where always saying “no selectivity” gets 25. What follows comes from the same states as the rates above. The precursor's uptake is how often an empty site gains it for at least a second. Where the bound molecule stays that long, every collision is assumed to count, less any that a calculated saddle before that state turns back. Otherwise it's the collisions times the chance of its likeliest reaction that leaves its central atom there. It has a range where a product can fall back or carry that atom off, or where the whole molecule, if it ignored its neighbours, would fill most sites but leaves within a second, as the further step that uses that state up takes a second or no time. Where r²SCAN+rVV10 has a by-product leave within that second, its calculated exit is the further step, and gives no range. By our own criterion the inhibitor stays where a lone molecule takes the layer's form within 100 s at 100 Pa, and then can't return to the gas within a second. A form that loses an H to a metal, or an acidic one to a bare metallic nitride's N or a metal's adsorbed O (whose hop to the metal is assumed), stays instead unless it's over 0.2 eV uphill in free energy, with that H adsorbed or gone as H₂ at 0.1 Pa, and always where we lack the H's energy. The layer is then taken to be complete, unless heat removes one of its molecules, or takes one over the top of a scission on a metal (other than a β hydrogen's), within a second, which may only thin it, and the precursor then has no rate. Nor has it where a form that wouldn't last crosses such a top, or loses one of two fragments other than H, sooner than it returns to the gas. Otherwise, where no form stays the surface is taken to be clean, though a few molecules may still break there, and where only another form does, whose layer wasn't calculated, the precursor has no rate. A layer is full by our own cut-off on what a further molecule gains, and a missing molecule's site is as it was before the inhibitor came. Further bonds, cross-links and reactions of a molecule's leftover ligands are left out, and only a few sorts of loss were searched. A form that has given off a by-product is assumed not to return, though on a hydroxylated oxide it might, by taking a neighbouring OH's proton.", "the_inhibitor's_fate": {"Cu(111)": {"r²SCAN+rVV10": ["stays", "stays", "may decompose"], "rev-vdW-DF2": ["stays", "stays unless it decomposes", "may decompose"], "optB88-vdW": ["stays", "stays", "may decompose"]}, "SiO₂": {"r²SCAN+rVV10": ["reacts too slowly to stay", "reacts too slowly to stay", "reacts too slowly to stay"], "rev-vdW-DF2": ["reacts too slowly to stay", "reacts too slowly to stay", "reacts too slowly to stay"], "optB88-vdW": ["reacts too slowly to stay", "reacts too slowly to stay", "reacts too slowly to stay"], "HSE06-D3(BJ)": ["reacts too slowly to stay", "reacts too slowly to stay", "reacts too slowly to stay"], "ωB97M-V": ["reacts too slowly to stay", "reacts too slowly to stay", "reacts too slowly to stay"]}}, "log10_of_the_precursor's_uptake_on_Cu(111)_over_that_on_SiO₂": {"without the inhibitor": {"r²SCAN+rVV10": ["-3.0 to 0.0", "-5.5 to 0.0", "-7.1 to 0.0"], "rev-vdW-DF2": ["-8.7 to 0.1", "-9.8 to 0.4", "-10.1 to 0.9"], "optB88-vdW": ["-8.1 to 0.0", "-9.6 to 0.0", "-10.5 to 0.0"], "spread": [5.7, 4.3, 3.4]}}, "at_250_C": {"the inhibitor": "By r²SCAN+rVV10, on Cu(111) the inhibitor stays, and on SiO₂ it reacts too slowly to stay. On Cu(111) heat breaks up a better-held molecule of the layer in very roughly 10^2 s (C₈H₁₇S* → C₈H₁₇* + S*, +1.4 eV), though its fragments lie so high, where its path ended, that they would nearly always rejoin. What that leaves can differ from the calculated gap.", "without the inhibitor": "By r²SCAN+rVV10, on Cu(111) the precursor is taken up by reacting (HfCl₄ → HfCl₃* + Cl*), at about 10^-1 s⁻¹, or at about 10^4 s⁻¹ if that product, which can fall back, is used up at once. On SiO₂ the precursor is taken up by reacting (O–H* + HfCl₄ → O–HfCl₃* + HCl), at about 10^4 s⁻¹. Its calculated uptake is left undecided between the two by all 3 methods."}}, "run_times": {"about": "Measured hours of all the calculations that this pair draws on, most of which other records share. A card is a GPU.", "programs": ["dft", "dft", "PET-MAD-S 1.6.0", "simple-dftd3 1.7"], "r²SCAN+rVV10": {"core_hours": 3353.23}, "rev-vdW-DF2": {"core_hours": 324.44}, "optB88-vdW": {"core_hours": 321.01}, "HSE06-D3(BJ)": {"core_hours": 0.12, "card_hours": 0.09}, "ωB97M-V": {"core_hours": 0.28, "card_hours": 0.25}, "searches, and other runs": {"core_hours": 905.54, "card_hours": 0.24}}}